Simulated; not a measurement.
{"formula": "Al", "space_group": "Fm-3m", "property": "the elastic constants, and the bulk, shear and Young's moduli", "method": {"name": "small strains, starting from the crystal as relaxed in MS2", "program": "VASP 6.6.1", "run_in": "MS2", "as_run": ["VASP strained the relaxed crystal, in MS2."], "in_general": "The cell is strained slightly along each independent direction, its atoms are relaxed, and the elastic constants are read from the stresses, in the ground state's own method and magnetic order. The moduli are Hill's means for a dense polycrystal at 0 K. They say how a perfect crystal gives at first, and nothing of when it yields or breaks. Our DFT code, VASP or ABINIT gives the forces and stresses, and our own scripts fit the constants to them. Outside our DFT code they also relax the atoms, and they correct VASP's stress for its cutoff."}, "notes": ["VASP strained the relaxed crystal, in MS2."], "values": {"bulk_modulus_in_GPa": 83, "shear_modulus_in_GPa": 29, "Young's_modulus_in_GPa": 78}, "structure": {"cell": {"a": 4.014}, "sites": [["Al", "4a", 0, 0, 0]], "relaxed_in": "MS2", "starting_structure": "a measured one from the Crystallography Open Database"}, "notes_on_the_results": {"notes": ["Elastic constants in GPa (atoms relaxed under strains of about 2%): C₁₁ = 118, C₁₂ = 65.0, C₄₄ = 30.9.", "A polycrystal, by Hill's mean: bulk modulus 82.6 GPa, shear modulus 29.0 GPa, Young's modulus 77.9 GPa, Poisson's ratio 0.34."]}, "run_times": {"this_calculation": ["The learned potential PET-OMat, finite-difference Hessian to precondition DFT's relaxation, 2 runs (1 atom): 1 to 2 s each on 4 vCPUs (Intel Xeon).", "VASP, MS2 relaxation in a fixed cell for the elastic constants, 2 runs (1 atom, 29×29×29 k-mesh, 1 step): 87 s to 1.7 min each on 16 vCPUs.", "Together these used 50 vCPU-minutes."]}}